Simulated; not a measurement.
{"formula": "Hf4AlC2N", "space_group": "P6_3/mmc", "property": "plasma frequency and Fermi velocity", "method": {"name": "r²SCAN", "program": "The DFT code and BoltzTraP2 26.3.1", "known_error": "In our tests on 28 metals, its plasma frequencies missed the measured ones by 13% in the median and were mostly too high, most of all in the magnets Fe and FeSn, at 1.7 and 2.6 times the measured."}, "notes": ["BoltzTraP2 interpolated the bands from 616 irreducible k-points. The sums over the Fermi surface are at 300 K, without spin–orbit coupling. The plasma frequency is Drude's, unscreened. All electrons are taken to have one mean free path λ, which isn't calculated. Correlations that make electrons heavier are left out."], "structure": {"cell": {"a": 3.249, "c": 24.906}, "sites": [["Hf", "4e", 0, 0, 0.1572], ["Hf", "4f", "1/3", "2/3", 0.0543], ["Al", "2c", "1/3", "2/3", 0.25], ["C", "4f", "1/3", "2/3", 0.6067], ["N", "2a", 0, 0, 0]], "relaxed_in": "r²SCAN", "starting_structure": "a calculated one, made by putting other elements into a structure from the Materials Project or the Crystallography Open Database and relaxing it with the learned potential PET-OMat"}, "values": {"plasma_frequency_eV": 3.75, "rms_fermi_velocity_1e5_m_per_s": 4.59, "resistivity_times_mean_free_path_1e-16_ohm_m2": 16.6, "lowest_plasma_frequency_eV": 3.14, "highest_plasma_frequency_eV": 4.02, "resistivity_times_mean_free_path_along_best_axis_1e-16_ohm_m2": 14.3, "resistivity_times_mean_free_path_along_worst_axis_1e-16_ohm_m2": 24.5}, "ground_state": {"method": "r²SCAN", "program": "dft", "energy_above_hull_meV_per_atom": 25, "magnetic_order": "none"}, "notes_on_the_results": {"notes": ["The plasma frequency is 4.02 eV in the ab plane and 3.14 along c, with a root mean square of 3.75. On their own k-mesh, these sums have 0.36 states per eV and atom at the Fermi level.", "The resistivity times λ is 14.3 × 10⁻¹⁶ Ω m² in the ab plane and 24.5 along c, with a harmonic mean of 16.6."]}, "run_times": {"this_property": ["r²SCAN single point with band energies, 7 runs (16 atoms, 288 k-points): from 13 s (bands at 48 k-points) to 40 s (bands at 616 k-points) on 16 vCPUs (AMD EPYC), summing to 3.2 min.", "BoltzTraP2, band interpolation and Boltzmann transport, 4 runs (16 atoms, 6 bands): from 4 s (240 irreducible k-points) to 6 s (616 irreducible k-points) on 4 vCPUs (AMD EPYC), summing to 21 s.", "Together these used 53 vCPU-minutes."]}}